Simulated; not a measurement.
{"formula": "Th3PaSe4", "space_group": "I4/mmm", "property": "electric field gradients and quadrupole couplings", "method": {"name": "r²SCAN+rVV10", "program": "dft", "known_error": "In our tests on 74 crystals, 83 quadrupole couplings of various elements lay typically 10% from the measured ones, and within 25% four times in five, though small ones can be far off."}, "notes": ["The gradients are for atoms at rest. Vzz is the tensor's principal value of largest size. A coupling is the size of eQVzz/h, for the isotope's tabulated quadrupole moment Q (Stone, IAEA, INDC(NDS)-0833, 2021). A site's number counts its element's sites in the structure's order.", "Spin–orbit coupling is left out, which can move the gradients at and beside Th and Pa. In our tests it moved some heavy elements' by next to nothing, and Bi's in Bi₂Se₃ by over half.", "We haven't compared a gradient at Th1 and Th2 with measurement, so the known error doesn't cover it.", "The remaining notes are on the crystal's structure and ground state.", "Few compounds of Pa have been made, so a missing competing phase is likelier than usual.", "DFT can miss strong correlation in the 5f bands of protactinium, so the real states at the Fermi level may be quite different."], "caution": "Some of these results are doubtful; see the notes after them.", "structure": {"cell": {"a": 5.875, "c": 11.747}, "sites": [["Th", "2a", 0, 0, 0], ["Th", "4d", 0, 0.5, 0.25], ["Pa", "2b", 0, 0, 0.5], ["Se", "4c", 0, 0.5, 0], ["Se", "4e", 0, 0, 0.2534]], "relaxed_in": "r²SCAN+rVV10", "starting_structure": "a calculated one from the Alexandria database"}, "values": {"sites": {"Th1": {"Vzz_1e21_V_per_m2": 6.67, "asymmetry": 0.0, "Vzz_axis": "along c (towards a neighbouring Se)", "isotope": "229Th", "quadrupole_coupling_size_MHz": 502, "highest_NQR_line_MHz": 151}, "Th2": {"Vzz_1e21_V_per_m2": -0.74, "asymmetry": 0.0, "Vzz_axis": "along c (towards a neighbouring Se)", "isotope": "229Th", "quadrupole_coupling_size_MHz": 55.4, "highest_NQR_line_MHz": 16.6}, "Pa": {"Vzz_1e21_V_per_m2": null}, "Se1": {"Vzz_1e21_V_per_m2": 1.64, "asymmetry": 0.12}, "Se2": {"Vzz_1e21_V_per_m2": 0.9, "asymmetry": 0.0}}}, "ground_state": {"method": "r²SCAN+rVV10", "program": "dft", "energy_above_hull_meV_per_atom": 45, "magnetic_order": "none"}, "notes_on_the_results": {"notes": ["In 10²¹ V/m², Vzz comes out as −5.29 (asymmetry 0.00) at Pa. That isn't given as a value, since the f shell may be partly filled, and this calculation can't be relied on for which of its orbitals are filled.", "At Th2, a coarser mesh of k-points changes the gradient by 5%.", "At Se1 and Se2, a coarser mesh of k-points may change the gradient by up to a quarter, or by 0.04 × 10²¹ V/m² where it is small."]}, "run_times": {"this_property": ["r²SCAN+rVV10 single point with electric field gradients, 2 runs (8 atoms): 17 s (972 k-points) and 32 s (2,025 k-points) on 16 vCPUs (Intel Xeon)."]}}